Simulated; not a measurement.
{"formula": "Y2H2S", "space_group": "P-3m1", "property": "optical response and colour of a metal", "method": {"name": "r²SCAN", "program": "dft", "known_error": "In our tests on 21 metals, its reflectance near 633 nm missed the measured one by 4 percentage points in the median, but by 19 to 28 in copper, TiN and AuAl₂, and in an earlier test by 38 in VN."}, "notes": ["The spectrum is that of independent particles, without local fields or spin–orbit coupling. The free electrons' damping isn't calculated, but taken as 0.1 eV. The transitions between bands are smeared by 0.1 eV, and their lifetimes, which would smooth peaks and dips, are left out.", "A reflectance is a flat surface's at normal incidence, and the colour is that of its mirror reflection in daylight. They and ε are means over polarisations. The film is free-standing and has that mean ε, and the sunlight is AM1.5G. The sphere is far smaller than the wavelength, and a value for a range is a mean over photon energy. The dip is the lowest clear local minimum from 390 to 750 nm, and its place is only rough.", "The lowest plasmon is taken as the first energy at which ε₁ rises through zero with an ε₂ under 2, or under 5 if that zero is sharp. The strongest peak of energy loss can lie far higher. Over 8 eV ε₁ often grazes zero, so the plasmon can be many eV wide, and another zero could have counted. Its energy hasn't been tested against measurement."], "structure": {"cell": {"a": 3.779, "c": 6.258}, "sites": [["Y", "2d", "1/3", "2/3", 0.2749], ["H", "2d", "1/3", "2/3", 0.628], ["S", "1a", 0, 0, 0]], "relaxed_in": "r²SCAN", "starting_structure": "a guess, made by putting other elements into another crystal's structure, and relaxing or resizing it with learned potentials"}, "values": {"unscreened_plasma_energy_of_free_electrons_eV": 3.55, "least_unscreened_plasma_energy_over_polarisations_eV": 3.28, "polarisation_of_plasmon_and_onset": "along c", "lowest_plasmon_eV": 14.22, "interband_onset_eV": null, "reflectance_percent": {"450 nm": 42, "550 nm": 39, "633 nm": 41, "650 nm": 42}, "permittivity_at_633_nm": {"ε1": 0.77, "ε2": 8.6}, "dip_in_reflectance": {"wavelength_nm": 510, "reflectance_percent": 38}, "interband_ε2": {"0.5 eV": 7.2, "0.75 eV": 11, "1 eV": 14, "1.25 eV": 15, "1.5 eV": 13, "2 eV": 8.4, "3 eV": 4.7, "5 eV": 3.6}, "colour_CIELAB": {"L*": 69, "a*": 3, "b*": -2, "C*": 3}, "sunlight_absorbed_by_an_opaque_piece_percent": 55, "daylight_through_a_10_nm_film_percent": 45, "width_of_hyperbolic_range_eV": 0.0, "absorption_of_a_small_sphere_in_water_um2_per_um3": {"400 to 700 nm": 30, "700 to 1350 nm": 9.6}, "mean_interband_ε2_from_800_to_2500_nm": 12}, "ground_state": {"method": "r²SCAN", "program": "dft", "energy_above_hull_meV_per_atom": 0, "magnetic_order": "none"}, "notes_on_the_results": {"notes": ["The free electrons' plasma energy is 3.55 eV (3.3 across c and 4.0 along c). The plasmon is given for light polarised along c, where the crystal conducts best. That polarisation's ε₁ first rises through zero at 2.68 eV, but with an ε₂ of 3.7 that is too damped to count as a plasmon. With such a loss a zero counts only if its width is under a fifth of its energy, and this one's width is 2.24 eV. The lowest zero that is sharp, or has little loss, is the plasmon at 14.22 eV. By axis, the lowest plasmons are: 3.66 eV (a zero at 0.71 eV is too damped) across c and none under 8 eV (a zero at 2.68 eV is too damped) along c.", "Up to 8 eV, the mean ε₂ of the transitions between bands has a local peak of 15 at 1.2 eV. For light polarised along c, the ε₂ of the transitions between bands is already over 1 at 0.3 eV, the lowest energy that is looked at, so no onset is given. A clear window, in which it stays under 1 just above the plasmon, is looked for only where the plasmon lies under 5 eV.", "At 633 nm, by axis, ε is 2.7 + 9.7i across c and −3.1 + 6.5i along c. Depending on the polarisation, it reflects 37% across c and 48% along c, a contrast of 11 points.", "Between 0.5 and 5 eV, a small sphere of it in water absorbs with its most prominent peak at 3.44 eV, where its cross-section for each volume is 70 μm² per μm³ and ε is −1.6 + 2.7i for the polarisation that absorbs most. The sphere's plasmon needs ε₁ near −3.5 and a small ε₂.", "From 0.72 eV to 2.62 eV, ε₁ is negative for one polarisation and positive for another, and that is the widest of several such stretches. But to count as hyperbolic it has to be larger in size than ε₂ in both, and no such range is 0.05 eV wide. Within that stretch it comes nearest at 0.94 eV, where ε is 5.7 + 14i across c and −7.0 + 17i along c."]}, "run_times": {"this_property": ["r²SCAN single point with independent-particle optics (5 atoms, 972 k-points, 51 bands, k·p interpolation between the k-points): 21 s on 4 vCPUs (Intel Xeon)."]}}